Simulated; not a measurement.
{"formula": "Gd3CuSnS7", "space_group": "P6_3", "property": "Mössbauer parameters", "of": {"nucleus": "119Sn"}, "method": {"name": "r²SCAN", "program": "dft", "known_error": "In our tests its isomer shifts missed 27 measured ones by 0.12 mm/s on average, and its splittings were typically a quarter off, and too large for tin(II)."}, "notes": ["The parameters are for atoms at rest. Velocities are for the γ ray of 23.87 keV. The splitting has the sign of eQVzz, for the excited level's tabulated quadrupole moment Q of −132 mb (Stone, IAEA, INDC(NDS)-0833, 2021).", "The hyperfine field rests on the calculated magnetic order, leaves out its orbital and dipolar parts, and isn't given as a value. At Sb in Pd₂MnSb it was 15% too large (Phys. Rev. C 13, OSTI 7362589).", "The isomer shift is against CaSnO₃ or SnO₂, from the density at the nucleus by a straight line that is fitted to the measured shifts of 27 sites. How well it ranks similar crystals hasn't been tested.", "Spin–orbit coupling is left out, which can move the gradients at and beside Gd and Sn. In our tests it moved some heavy elements' by next to nothing, and Bi's in Bi₂Se₃ by over half.", "The gradients are those of the magnetic state, whose order, uneven filling of the orbitals or slight distortion can give a site a gradient or an asymmetry that the structure's symmetry forbids.", "The remaining notes are on the crystal's structure and ground state.", "The gap in r²SCAN is typically 20 to 30% too narrow, by our tests.", "r²SCAN can choose the wrong magnetic order, or give one to a crystal that really has none."], "caution": "The crystal's structure or ground state is in some doubt; see the notes after the results.", "values": {"sites": {"Sn": {"isomer_shift_mm_per_s": 1.36, "quadrupole_splitting_mm_per_s": 0.24, "Vzz_1e21_V_per_m2": -2.87, "asymmetry": 0.0, "Vzz_axis": "along c (towards a neighbouring S)", "contact_hyperfine_field_T": null}}}, "structure": {"cell": {"a": 9.825, "c": 6.261}, "sites": [["Gd", "6c", 0.151, 0.3601, 0], ["Cu", "2a", 0, 0, 0.1086], ["Sn", "2b", "1/3", "2/3", 0.4331], ["S", "2b", "1/3", "2/3", 0.8132], ["S", "6c", 0.0836, 0.5622, 0.2573], ["S", "6c", 0.1133, 0.2588, 0.5777]], "relaxed_in": "r²SCAN", "starting_structure": "a calculated one from the Materials Project"}, "ground_state": {"method": "r²SCAN", "program": "dft", "energy_above_hull_meV_per_atom": 0, "magnetic_order": "ferrimagnetic", "kind_of_order_is_decided_in_this_method": false}, "notes_on_the_results": {"notes": ["At Sn the calculation gives a contact hyperfine field of +1.6 T, counted as positive along the crystal's net spin moment.", "By Löwdin's projections, Sn's valence shell holds 1.16 s and 1.97 p electrons, of which the p orbital along the axis of Vzz holds 0.67 electrons, and the two across it 0.65 each on average. These counts move charge from anions to cations, so they compare only between sites with like neighbours, and to about 0.03 electron. In our tests an imbalance of under 0.2 electron followed the gradient poorly. In a few test crystals an s electron was worth about +3.6 mm/s of shift, and a p electron −0.4.", "The remaining notes are on the crystal's structure and ground state.", "The magnetic order is undecided, since the lowest states are too close to rank with confidence."]}, "run_times": {"this_property": ["r²SCAN single point with electric field gradients (24 atoms, 96 k-points, spin-polarised): 2.5 min on 16 vCPUs (AMD EPYC).", "r²SCAN single point (24 atoms, 96 k-points, spin-polarised): 3.4 min on 16 vCPUs (AMD EPYC).", "Together these used 95 vCPU-minutes."]}}